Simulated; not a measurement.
{"material": "amorphous B₀.₇Hf₀.₃O₁.₆₅ on 4H-SiC", "family": "amorphous insulators on GaN and silicon carbide", "design": {"channel": "4H-SiC", "host": "B", "guest": "Hf", "share": 0.3, "nitrogen": 0}, "what": "one cell of amorphous B₀.₇Hf₀.₃O₁.₆₅", "formula": "Hf13B30O71", "method": "Quenched from the melt with the learned potential PET-MAD, which also gave the vibrations, and relaxed with its cell in r²SCAN (our DFT code). The gap with vibrations is from one snapshot, so its difference from the gap at rest is noisy. A gap is at Γ. It passes over one filled level for every 20 anions, and up to as many empty ones that are spread over fewer than ten atoms. The optical permittivity is from r²SCAN in VASP.", "check_against_measurements": {"summary": "Barriers for holes were compared with 18 photoemission values from three groups, mostly of simple oxides on GaN. A change of insulator within one group's values was 0.63 eV off, against 1.03 eV for predicting no change, but among the metal oxides alone it was hardly better than predicting no change. Barriers for electrons failed the same check (1.6 eV off, no better than no change), and oxynitrides, the interface's own dipole and the other properties are unchecked.", "properties": {"barrier for holes": {"bar": "missed, with an error in a change of 0.63 eV, where 0.5 was allowed and predicting no change gives 1.03", "least_change_taken_as_resolved": "0.65 eV"}}, "failed": {"barrier for electrons": "an error in a change of 1.63 eV, against a bar of 0.50 and 1.60 for predicting no change"}}, "known_limit": "Against 12 measured cases on GaN and SiC, ten of this method's conduction edges were within about 0.8 eV, as often high as low. MgO's was about 3 eV too low, and that of an oxide of Al and Ti 1.5 eV too high. So a change in the barrier for electrons between insulators was no better than predicting none.", "caveats": ["By our own rule, a cell is partly crystallised if its cations' strongest Bragg peak is over half a perfect crystal's. Glassy ones have 0.15 to 0.4 of it, and some lie between.", "The hybrid's gaps of these glasses can miss those of real films by about 2 eV either way. Silica's is 9.9 eV against a measured 8.9 (Afanas'ev and Stesmans, 2000), and MgO's barriers on GaN are 2.3 eV for holes and 0.1 for electrons, against a measured 1.2 and 2.8 (Supardan and colleagues, 2019)."], "quench_ps": 14.1, "partly_crystallised": false, "density_g_cm3": 3.938, "optical_permittivity_zz": 2.575, "gap_ev": {"r2scan": 4.93, "hse06": 6.132, "dielectric_dependent_pbe0": 8.324, "dielectric_dependent_pbe0_with_vibrations": 8.186}, "cations": {"B": {"anions_around": 3.0, "median_bond_angstrom": 1.368}, "Hf": {"anions_around": 6.154, "median_bond_angstrom": 2.087}}, "largest_force_left_ev_angstrom": 0.047, "structure_from_learned_potential": {"lattice_angstrom": [[11.684, 0.0, 0.0], [0.0, 11.684, 0.0], [0.0, 0.0, 11.684]], "sites_fractional": [["O", 0.911, 0.9037, 0.6761], ["O", 0.7803, 0.8198, 0.9851], ["Hf", 0.4254, 0.3605, 0.414], ["B", 0.0051, 0.8846, 0.7374], ["B", 0.0207, 0.0425, 0.9436], ["O", 0.2865, 0.8203, 0.1151], ["O", 0.4668, 0.532, 0.9399], ["B", 0.0183, 0.7556, 0.1805], ["B", 0.8625, 0.5488, 0.1999], ["O", 0.9016, 0.0954, 0.2193], ["B", 0.7884, 0.6448, 0.3695], ["O", 0.2239, 0.1496, 0.6793], ["O", 0.1879, 0.1971, 0.4304], ["B", 0.4829, 0.5872, 0.0421], ["B", 0.348, 0.8432, 0.2115], ["B", 0.728, 0.8648, 0.3888], ["Hf", 0.9383, 0.7655, 0.9705], ["O", 0.2508, 0.7533, 0.9265], ["B", 0.5483, 0.4655, 0.8876], ["O", 0.0183, 0.5676, 0.7196], ["O", 0.5195, 0.2327, 0.3127], ["O", 0.0098, 0.1568, 0.9194], ["Hf", 0.3679, 0.1074, 0.75], ["B", 0.8432, 0.0591, 0.3141], ["O", 0.7842, 0.6069, 0.1299], ["O", 0.0842, 0.7823, 0.2721], ["O", 0.9398, 0.5991, 0.9103], ["B", 0.1889, 0.736, 0.2884], ["O", 0.5784, 0.1639, 0.7144], ["B", 0.3893, 0.3714, 0.6722], ["O", 0.9311, 0.8251, 0.1495], ["O", 0.6423, 0.8773, 0.143], ["Hf", 0.6047, 0.8151, 0.9717], ["O", 0.6399, 0.5102, 0.8319], ["O", 0.0388, 0.6728, 0.0978], ["Hf", 0.3006, 0.4969, 0.2225], ["B", 0.6839, 0.5603, 0.0905], ["O", 0.4509, 0.0651, 0.6041], ["O", 0.6623, 0.4494, 0.0855], ["O", 0.9389, 0.9758, 0.9935], ["O", 0.7708, 0.3706, 0.901], ["O", 0.0234, 0.357, 0.9448], ["O", 0.1089, 0.9427, 0.7167], ["B", 0.5726, 0.8733, 0.2396], ["Hf", 0.3353, 0.6061, 0.5671], ["O", 0.926, 0.4577, 0.1594], ["O", 0.1775, 0.5653, 0.9217], ["O", 0.4039, 0.5961, 0.1231], ["O", 0.2025, 0.6653, 0.7494], ["O", 0.7927, 0.3805, 0.4135], ["Hf", 0.0627, 0.5007, 0.0244], ["B", 0.9314, 0.5588, 0.7965], ["O", 0.1705, 0.5637, 0.5839], ["O", 0.2163, 0.6282, 0.2895], ["Hf", 0.6821, 0.2451, 0.3859], ["O", 0.8897, 0.2521, 0.0543], ["O", 0.7863, 0.7579, 0.3707], ["O", 0.439, 0.7973, 0.9839], ["O", 0.6866, 0.162, 0.8835], ["B", 0.549, 0.1246, 0.6019], ["B", 0.5401, 0.7219, 0.7281], ["O", 0.4549, 0.879, 0.2207], ["B", 0.282, 0.852, 0.4409], ["O", 0.3856, 0.5241, 0.4258], ["O", 0.994, 0.0696, 0.5322], ["O", 0.3837, 0.3012, 0.7694], ["O", 0.6083, 0.9752, 0.9162], ["O", 0.3962, 0.3122, 0.5713], ["O", 0.8173, 0.1287, 0.4036], ["O", 0.0646, 0.29, 0.2983], ["O", 0.5966, 0.639, 0.0576], ["O", 0.7127, 0.0856, 0.0585], ["B", 0.7491, 0.4599, 0.8342], ["B", 0.6641, 0.0674, 0.9527], ["B", 0.1269, 0.5959, 0.6855], ["Hf", 0.6981, 0.2849, 0.0372], ["O", 0.3884, 0.4844, 0.6803], ["O", 0.3091, 0.7626, 0.5023], ["B", 0.973, 0.2563, 0.9675], ["Hf", 0.158, 0.0792, 0.5439], ["O", 0.1238, 0.993, 0.9147], ["B", 0.7059, 0.4578, 0.4277], ["O", 0.2565, 0.3595, 0.3394], ["B", 0.1665, 0.2825, 0.3558], ["O", 0.7443, 0.9156, 0.4948], ["O", 0.6076, 0.7551, 0.8059], ["O", 0.0039, 0.8087, 0.8262], ["B", 0.5021, 0.2893, 0.2058], ["Hf", 0.8123, 0.953, 0.1199], ["O", 0.5999, 0.401, 0.4407], ["B", 0.4506, 0.2753, 0.8666], ["O", 0.4716, 0.6927, 0.6522], ["O", 0.8752, 0.5878, 0.3078], ["O", 0.2425, 0.9536, 0.4668], ["O", 0.2784, 0.823, 0.3111], ["O", 0.2926, 0.9675, 0.8055], ["O", 0.4297, 0.1704, 0.9041], ["O", 0.442, 0.3894, 0.2247], ["B", 0.6843, 0.1498, 0.7626], ["O", 0.7434, 0.272, 0.2208], ["O", 0.7964, 0.9519, 0.2981], ["O", 0.5445, 0.2516, 0.1081], ["B", 0.2121, 0.6597, 0.8673], ["B", 0.1777, 0.9669, 0.8136], ["B", 0.3266, 0.7891, 0.0067], ["O", 0.6172, 0.1539, 0.5146], ["O", 0.7094, 0.5744, 0.4233], ["O", 0.1829, 0.4428, 0.1239], ["Hf", 0.9152, 0.2841, 0.2211], ["O", 0.6116, 0.8653, 0.3463], ["O", 0.5378, 0.3476, 0.8991], ["O", 0.8307, 0.5106, 0.7644], ["O", 0.7768, 0.1182, 0.7049], ["Hf", 0.8409, 0.0219, 0.5779]]}, "structure_after_r2scan": {"lattice_angstrom": [[11.563, -0.161, 0.289], [-0.161, 11.687, -0.242], [0.289, -0.242, 11.811]], "sites_fractional": [["O", 0.8921, 0.9024, 0.6792], ["O", 0.7908, 0.8043, 0.9895], ["Hf", 0.4158, 0.3571, 0.4093], ["B", 0.9896, 0.88, 0.7302], ["B", 0.0249, 0.0416, 0.9398], ["O", 0.288, 0.8219, 0.1202], ["O", 0.4703, 0.5246, 0.9654], ["B", 0.0233, 0.7625, 0.1808], ["B", 0.8748, 0.5546, 0.2048], ["O", 0.9065, 0.0971, 0.2133], ["B", 0.7896, 0.6568, 0.362], ["O", 0.2021, 0.1548, 0.6761], ["O", 0.181, 0.1893, 0.4228], ["B", 0.4904, 0.5846, 0.0641], ["B", 0.3493, 0.8449, 0.2142], ["B", 0.7207, 0.8752, 0.3866], ["Hf", 0.9532, 0.768, 0.9697], ["O", 0.2555, 0.7602, 0.9318], ["B", 0.551, 0.4611, 0.9033], ["O", 0.0303, 0.5582, 0.7197], ["O", 0.5087, 0.228, 0.3081], ["O", 0.0131, 0.156, 0.928], ["Hf", 0.3475, 0.1183, 0.7385], ["B", 0.8451, 0.069, 0.3104], ["O", 0.7936, 0.6016, 0.1379], ["O", 0.0849, 0.788, 0.2736], ["O", 0.9587, 0.5975, 0.9139], ["B", 0.1842, 0.7363, 0.2948], ["O", 0.5553, 0.1452, 0.7149], ["B", 0.3847, 0.3883, 0.6711], ["O", 0.9403, 0.8332, 0.1498], ["O", 0.6476, 0.876, 0.1436], ["Hf", 0.6165, 0.7961, 0.9745], ["O", 0.6538, 0.5058, 0.8612], ["O", 0.0469, 0.6774, 0.0985], ["Hf", 0.2994, 0.4996, 0.2371], ["B", 0.6929, 0.5508, 0.102], ["O", 0.4267, 0.0872, 0.5825], ["O", 0.6715, 0.4386, 0.0973], ["O", 0.9465, 0.9688, 0.9908], ["O", 0.7722, 0.3511, 0.9029], ["O", 0.035, 0.357, 0.9518], ["O", 0.0951, 0.9379, 0.7022], ["B", 0.5721, 0.8782, 0.239], ["Hf", 0.3537, 0.6159, 0.5609], ["O", 0.9382, 0.4619, 0.1681], ["O", 0.1979, 0.5643, 0.9227], ["O", 0.4115, 0.6008, 0.1488], ["O", 0.2069, 0.6723, 0.7572], ["O", 0.7946, 0.3877, 0.3726], ["Hf", 0.078, 0.5031, 0.0293], ["B", 0.9457, 0.5508, 0.8039], ["O", 0.1862, 0.5786, 0.5836], ["O", 0.2034, 0.6279, 0.304], ["Hf", 0.6713, 0.2422, 0.3777], ["O", 0.893, 0.2594, 0.065], ["O", 0.7787, 0.7687, 0.369], ["O", 0.4474, 0.7758, 0.9941], ["O", 0.6545, 0.1501, 0.8868], ["B", 0.5338, 0.1302, 0.5955], ["B", 0.5591, 0.7165, 0.7208], ["O", 0.4557, 0.8888, 0.2185], ["B", 0.2895, 0.851, 0.443], ["O", 0.3895, 0.5249, 0.4176], ["O", 0.9827, 0.0666, 0.5283], ["O", 0.3725, 0.3159, 0.7621], ["O", 0.617, 0.9523, 0.9183], ["O", 0.3865, 0.3296, 0.5678], ["O", 0.8201, 0.149, 0.3943], ["O", 0.0564, 0.289, 0.3051], ["O", 0.6076, 0.6298, 0.0744], ["O", 0.7252, 0.0771, 0.0447], ["B", 0.7582, 0.4474, 0.8494], ["B", 0.6637, 0.0529, 0.9501], ["B", 0.138, 0.6008, 0.6886], ["Hf", 0.7021, 0.2712, 0.0421], ["O", 0.3933, 0.5018, 0.681], ["O", 0.3345, 0.7712, 0.4999], ["B", 0.9797, 0.2584, 0.9783], ["Hf", 0.1482, 0.077, 0.539], ["O", 0.1254, 0.9932, 0.8958], ["B", 0.705, 0.4621, 0.4012], ["O", 0.2476, 0.3599, 0.3467], ["B", 0.1578, 0.2781, 0.358], ["O", 0.7308, 0.9269, 0.4945], ["O", 0.618, 0.7364, 0.8067], ["O", 0.9911, 0.803, 0.8131], ["B", 0.4939, 0.2814, 0.2015], ["Hf", 0.8181, 0.9533, 0.1222], ["O", 0.6012, 0.4015, 0.4271], ["B", 0.4286, 0.2859, 0.8598], ["O", 0.5009, 0.6996, 0.6352], ["O", 0.8879, 0.6079, 0.3075], ["O", 0.2344, 0.9452, 0.4714], ["O", 0.2823, 0.8183, 0.3148], ["O", 0.2868, 0.9637, 0.7706], ["O", 0.3915, 0.1844, 0.8955], ["O", 0.4346, 0.3811, 0.2221], ["B", 0.659, 0.1407, 0.7671], ["O", 0.7326, 0.2476, 0.2152], ["O", 0.7938, 0.9606, 0.2999], ["O", 0.5386, 0.2404, 0.1031], ["B", 0.2226, 0.6624, 0.871], ["B", 0.1712, 0.9621, 0.7906], ["B", 0.3324, 0.7852, 0.0135], ["O", 0.6124, 0.1665, 0.5174], ["O", 0.7064, 0.5783, 0.404], ["O", 0.1914, 0.4489, 0.1282], ["Hf", 0.9059, 0.2948, 0.2364], ["O", 0.605, 0.8743, 0.3452], ["O", 0.5262, 0.3471, 0.8881], ["O", 0.844, 0.4968, 0.7802], ["O", 0.7584, 0.1204, 0.7095], ["Hf", 0.8312, 0.0201, 0.5868]]}, "run_times": ["r²SCAN and HSE06 on the channel's crystal in our DFT code (8 atoms): 8 s on 16 vCPUs (Intel Xeon).", "melt, quench and vibrations of the glass with PET-MAD, 6 runs (114 atoms): 2,106 to 2,471 s each on 4 vCPUs (AMD EPYC).", "r²SCAN relaxation of the glass in our DFT code, 6 runs (114 atoms): 298 to 547 s each on 16 vCPUs (AMD EPYC).", "levels of the glass in our DFT code, once with HSE06 and twice with dielectric-dependent PBE0, 6 runs (114 atoms): 301 to 802 s each on 16 vCPUs (AMD EPYC, Intel Xeon).", "melt and quench of the insulator on the channel with PET-MAD, 10 runs (286 atoms): 1,224 to 2,469 s each on 16 vCPUs (AMD EPYC).", "r²SCAN relaxation of the stack in our DFT code, 10 runs (382 atoms): 281 to 512 s each on 16 vCPUs (Intel Xeon)."]}